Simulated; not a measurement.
{"formula": "PaBr2Cl2", "space_group": "Cmmm", "property": "effective masses", "method": {"name": "r²SCAN+rVV10 without spin–orbit coupling or phonons, as the bare bands' conductivity masses, averaged over each edge's carriers at 300 K", "program": "The DFT code and BoltzTraP2 26.3.1"}, "notes": ["A carrier's mass is the harmonic mean over directions.", "The distance to the next band is the least at one k-point, among the states within 0.1 eV of the edge.", "The moments are held in their order, which a real crystal may have lost at 300 K. Another order, even of nearly the same energy, can halve or double a heavy mass.", "Values are capped at 50 mₑ. A heavier mass is only rough, and the interpolation's noise can make it far too light.", "In reality an actinide's 5f bands are much changed by spin–orbit coupling and by correlation, which are left out, so the figures for any edge that is made of them are only a rough guide.", "The remaining notes are on the crystal's structure and ground state.", "Few compounds of Pa have been made, so a missing competing phase is likelier than usual.", "A partly filled 5f shell has several states in r²SCAN, and a calculation can end in one that is up to 0.1 eV per atom above the lowest, with another gap and another ranking of the magnetic orders.", "r²SCAN puts the filled 5f levels of protactinium too high and the empty ones too low, so the real gap may be much wider than r²SCAN's, as it was by 1.5 to 2 eV in our tests of three dioxides.", "r²SCAN+rVV10 can choose the wrong magnetic order, or give one to a crystal that really has none."], "caution": "Some of these results are doubtful; see the notes after them.", "structure": {"cell": {"a": 8.451, "b": 8.993, "c": 4.289}, "sites": [["Pa", "2a", 0, 0, 0], ["Br", "4h", 0.2279, 0, 0.5], ["Cl", "4i", 0, 0.2826, 0]], "relaxed_in": "r²SCAN+rVV10", "starting_structure": "a calculated one from the Alexandria database"}, "values": {"electron_mass_mₑ": "over 50", "electron_masses_by_direction_mₑ": {"along c": "over 50", "along b": "over 50", "along a": "over 50"}, "electron_density_of_states_mass_mₑ": 31, "effective_density_of_conduction_states_at_300_K_per_cm3": 4.2e+21, "distance_to_the_next_conduction_band_of_its_spin_eV": 0.02, "hole_mass_mₑ": 8.4, "hole_masses_by_direction_mₑ": {"along c": 2.9, "along a": "over 50", "along b": "over 50"}, "hole_density_of_states_mass_mₑ": 14, "effective_density_of_valence_states_at_300_K_per_cm3": 1.3e+21, "distance_to_the_next_valence_band_of_its_spin_eV": 2.49}, "ground_state": {"method": "r²SCAN+rVV10", "program": "dft", "energy_above_hull_meV_per_atom": 99, "magnetic_order": "antiferromagnetic"}, "notes_on_the_results": {"notes": ["Electrons: 75 mₑ along c, 87 along b and 260 along a, with a harmonic mean of 100. Their density-of-states mass, with all bands and valleys, is 30.6 mₑ. At the edge's own wavevector, the next band of its spin lies 0.08 eV higher. Among the states within 0.1 eV of the edge, that vertical distance falls to about 0.02 eV.", "Holes: 2.90 mₑ along c, 160 along a and 220 along b, with a harmonic mean of 8.44. Their density-of-states mass, with all bands and valleys, is 13.7 mₑ. At the edge's own wavevector, the next band of its spin lies 2.50 eV lower. Among the states within 0.1 eV of the edge, that vertical distance falls to about 2.49 eV.", "The gap of these bands, 0.83 eV, is well under HSE06's, 2.77, so their edges may be other states than the real ones, or have other shapes.", "The magnetic cell is twice as large as the crystal's primitive cell. That folds the bands, so the next band can be the same one, brought from another wavevector.", "The remaining notes are on the crystal's structure and ground state.", "The ground state's moments on protactinium are the spins alone, without the orbital moments that spin–orbit coupling brings. The real moments on protactinium, and their order, may be quite different, or they may vanish."], "on_the_method": {"known_error": "We have no test on magnets or on bands as narrow as its electrons' and holes', whose masses depend strongly on the functional, and whose real carriers often hop as small polarons."}}, "run_times": {"this_property": ["r²SCAN+rVV10 single point with band energies, 4 runs (10 atoms, 108 k-points, spin-polarised): from 17 s (bands at 179 k-points) to 40 s (bands at 320 k-points) on 16 vCPUs (Intel Xeon), summing to 1.7 min.", "BoltzTraP2, band interpolation and Boltzmann transport (10 atoms, 16 bands, 175 irreducible k-points): 4 s on 4 vCPUs (AMD EPYC).", "Together these used 27 vCPU-minutes."]}}